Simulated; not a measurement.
{"formula": "K2Hg3Te2", "space_group": "C2/m", "property": "refractive index and optical absorption", "method": {"name": "r²SCAN+rVV10 by independent particles, moved to HSE06's gap, without excitons, local fields, phonons or spin–orbit coupling", "program": "dft", "known_error": "In our tests on 54 crystals with direct gaps over 1.2 eV, it missed the refractive index measured below the gap by 3% on average, while Abbe numbers were about a quarter too high, and absorption near the edge was often only half the measured."}, "notes": ["If p, d or f levels of Hg and Te form a band edge, spin–orbit coupling mixes them, which can brighten a weak or forbidden transition, though not one that parity forbids, and can shrink the spread between polarisations.", "Coordinates of k are in the reciprocal axes of the conventional cell.", "The remaining notes are on the crystal's structure and ground state.", "The ground state's two gaps alone don't show whether spin–orbit coupling has inverted the bands.", "With spin–orbit coupling a gap in r²SCAN+rVV10 is usually too narrow, unless the bands are inverted, so it needn't be nearer the real one than the gap without."], "caution": "Some of these results are doubtful; see the notes after them.", "values": {"refractive_index_at_long_wavelengths": 3.41, "electronic_permittivity": 11.6, "refractive_index_at_589_nm": 3.8, "refractive_index_at_589_nm_by_polarisation": {"at 32° from a": 2.97, "along b": 4.08, "at 40° from c": 4.33}, "birefringence_at_long_wavelengths": 0.253, "birefringence_at_589_nm": 1.362, "abbe_number": null, "onset_of_direct_absorption_at_1_per_μm_eV": 0.73, "onset_above_band_gap_eV": 0.19, "onset_of_direct_absorption_at_10_per_μm_eV": 1.43, "direct_absorption_at_589_nm_per_μm": 20, "efficiency_of_an_ideal_solar_cell_0.5_μm_thick_by_direct_absorption_percent": 15.0}, "structure": {"cell": {"a": 11.849, "b": 5.094, "c": 7.322, "beta": 97.36}, "sites": [["K", "4i", 0.378, 0, 0.2283], ["Hg", "2a", 0, 0, 0], ["Hg", "4i", 0.1048, 0, 0.4406], ["Te", "4i", 0.3195, 0, 0.7304]], "relaxed_in": "r²SCAN+rVV10", "starting_structure": "a calculated one from the Alexandria database"}, "ground_state": {"method": "r²SCAN+rVV10", "program": "dft", "energy_above_hull_meV_per_atom": 45, "magnetic_order": "none"}, "notes_on_the_results": {"notes": ["Every transition is moved up by 0.19 eV, which makes the least direct gap 0.54 eV, as in HSE06. That is also its band gap.", "The transition across r²SCAN+rVV10's least direct gap, at the zone-boundary point k = (1, 0, 0), is weak: its Kane energy 2|p|²/m is 0.62 eV, as a mean over polarisations. The first transition at that point whose mean Kane energy is 1 eV or more lies 0.17 eV higher.", "Some polarisation reaches 1 per μm at 0.60 eV, and at 1.01 eV all of them do, a spread of 0.40 eV. The first polarisation lies at 29° from a and the last along b, 90° apart.", "Up to 8 eV, the mean ε₂, smoothed by 0.1 eV, has a peak of 13 at 2.6 eV.", "Light of 589 nm lies above the direct gap, so the index there is the real part of a complex one, which we haven't tested and which can change fast with the wavelength. The mean index rises by 0.0184 from 656 to 486 nm, for an Abbe number of 153.5, which doesn't count, since the crystal absorbs at or near those wavelengths.", "Sunlight (AM1.5G) offers 65.4 mA/cm² above the band gap of 0.54 eV, of which a film 500 nm thick on a mirror, with no reflection at its front, absorbs 59.5. With only the radiative loss of a perfect absorber with that gap, a film's efficiency would be 15.0%.", "Spin–orbit coupling, which is left out, narrows the least direct gap by 0.20 eV, and may move the onsets by as much. A solar cell's efficiency could be far from this one.", "Spin–orbit coupling may invert these bands, which would make this spectrum's edge false.", "The onsets share the error of HSE06's gap. In our tests on 27 semiconductors to which it gave under 1 eV, HSE06 missed the measured gap by 0.2 eV on average.", "The remaining notes are on the crystal's structure and ground state.", "In r²SCAN+rVV10, a gap as narrow as this crystal's is often half the real one, or less."]}, "run_times": {"this_property": ["HSE06 single point with band energies (7 atoms, 72 k-points, bands at 4 k-points): 25 s on 16 vCPUs (Intel Xeon).", "r²SCAN+rVV10 single point with independent-particle optics (7 atoms, 162 k-points, 94 bands, k·p interpolation between the k-points): 93 s on 4 vCPUs (Intel Xeon).", "r²SCAN+rVV10 single point with independent-particle optics (7 atoms, 162 k-points, 1 k-point for the optics, 10 empty bands): 40 s on 4 vCPUs (Intel Xeon).", "Together these used 16 vCPU-minutes."]}}